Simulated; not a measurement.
{"formula": "NiW0.125Mo0.875O4", "space_group": "P2/c", "property": "random alloy", "of": {"alloy": "NiW1-xMoxO4", "x": 0.875}, "method": {"name": "r²SCAN+U (U = 2.4 eV on Ni, 2.7 eV on Mo and 3 eV on W) on a special quasirandom cell of 96 atoms, at 0 K and without the entropy of mixing; the gap is HSE06's without spin–orbit coupling, from that cell's highest filled level to its lowest empty one", "program": "The DFT code, and icet 4.0 for the arrangement", "known_error": "In our tests on 44 magnetic insulators of 3d metals, HSE06 missed the measured gap, mostly an edge of absorption, by 0.7 eV on average, and was usually too wide."}, "notes": ["The gap is that of one small arrangement, whose outermost levels may lie on a few atoms, so it can differ in a larger cell.", "In our tests two codes' mixing energies differed by up to 1.3 meV per atom, which here would be 0.07 eV in the interaction parameter.", "r²SCAN+U can choose the wrong magnetic order for an end member, or give one to a crystal that really has none.", "The cell holds only 2 W atoms, so it is a rough stand-in for a random alloy.", "The formation energy is relative to Ni's fitted energy, Mo's fitted energy, W's fitted energy and O₂'s fitted energy."], "structure": {"cell": {"a": 4.602, "b": 5.684, "c": 4.876, "beta": 89.33}, "sites": [["Ni", "2e", 0, 0.1608, 0.25], [{"W": 0.125, "Mo": 0.875}, "2f", 0.5, 0.6853, 0.25], ["O", "4g", 0.2424, 0.1219, 0.5948], ["O", "4g", 0.2798, 0.3922, 0.0663]], "relaxed_in": "r²SCAN+U", "starting_structure": "one between the relaxed NiWO4 and NiMoO4, both begun in the structure of NiWO4, which is a measured one from the Crystallography Open Database"}, "values": {"band_gap_eV": 3.32, "mixing_energy_meV_per_atom": -0.1, "interaction_parameter_eV_per_shared_site": -0.006, "formation_energy_eV_per_atom": -1.768, "net_spin_moment_μB_per_atom": 0.0, "mean_sizes_of_spin_moments_in_atomic_spheres_μB": {"Ni": 1.69}, "density_g_per_cm3": 5.98, "volume_Å3_per_atom": 10.63, "volume_above_vegards_law_percent": -0.1}, "ground_state": {"method": "r²SCAN+U", "program": "dft", "energy_above_hull_meV_per_atom": 0}, "notes_on_the_results": {"notes": ["The cell's spins were started in the antiferromagnetic order that was found for NiMoO4. No other start was tried, so a lower state may exist, and a real alloy's spins may be disordered. The mixing energy is taken from each end member's own lowest state, which for NiWO4 is antiferromagnetic.", "The structure is the supercell's average, in NiWO4's symmetry, and the atoms lie up to 0.03 Å from its sites. A learned potential took the relaxation's first steps, and DFT finished it."]}, "run_times": {"this_property": ["r²SCAN+U single point, 27 runs: from 8 s (12 atoms, 72 k-points, light settings) to 84 s (24 atoms, 150 k-points, spin-polarised) on 4 vCPUs, summing to 8.4 min.", "r²SCAN+U single point, 16 runs (spin-polarised): from 7 s (24 atoms, 36 k-points, light settings) to 11 min (96 atoms, 4×4×4 k-mesh) on 16 vCPUs (AMD EPYC), summing to 14 min.", "r²SCAN+U relaxation (12 atoms, 72 k-points, spin-polarised, 7 steps): 41 s on 4 vCPUs (Intel Xeon Platinum 8488C).", "r²SCAN+U relaxation, 2 runs (spin-polarised): 13 s (12 atoms, 72 k-points, 7 steps) and 4.8 min (96 atoms, 12 k-points, 6 steps) on 16 vCPUs (AMD EPYC).", "r²SCAN+U single point with band energies, 3 runs (24 atoms, spin-polarised): from 61 s (150 k-points, bands at 26 k-points) to 69 s (24 k-points, bands at 15 k-points) on 4 vCPUs, summing to 3.3 min.", "r²SCAN+U single point with band energies, 5 runs (spin-polarised): from 25 s (24 atoms, 150 k-points, bands at 30 k-points) to 14 min (96 atoms, 4×4×4 k-mesh, bands at 31 k-points) on 16 vCPUs (AMD EPYC), summing to 26 min.", "r²SCAN+U+SOC single point with band energies (24 atoms, 24 k-points, bands at 15 k-points): 99 s on 16 vCPUs (AMD EPYC).", "The learned potential PET-OMat, first guess at the structure, which DFT may not use (12 atoms): 9 s on 4 vCPUs (AMD EPYC).", "The learned potential PET-OMat, relaxations of the shaken end members, with the choice of their supercell (96 atoms): 41 s on 4 vCPUs (AMD EPYC).", "icet and the learned potential PET-OMat, search for a special quasirandom structure, and its relaxation to start DFT from (96 atoms): 39 s on 4 vCPUs (AMD EPYC).", "HSE06 single point with band energies (96 atoms, 8 k-points, bands at 3 k-points, spin-polarised): 9.9 min on 32 vCPUs (AMD EPYC).", "Together these used 19 vCPU-hours.", "Of these, the runs added for a random alloy's supercell (methods run: r²SCAN+U, a learned potential, HSE06) used 18 vCPU-hours.", "A calculation may also rest on runs that weren't added for it.", "Its runs, timed or not, include those on its pure end members."]}}